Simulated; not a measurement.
{"formula": "Sr2CaMg3", "space_group": "P4/mmm", "property": "relaxed structure and formation energy", "method": {"name": "r²SCAN", "program": "dft", "known_error": "On alloys and other crystals with few anions or none in our tests, it missed measured formation enthalpies by 0.05 eV per atom and volumes by 1.5% on average. Its competing phases and elements may have used any of our builds. Put on one zero, their energies agreed within 0.13 meV per atom in nine of ten, but about one magnetic run in fifty ended in another state."}, "notes": ["A learned potential took the relaxation's first steps, and DFT finished it. No distortion of lower symmetry was looked for, except any that an order of spins or orbitals brings, so the crystal may be unstable against one.", "The hull is built from a list of measured and predicted phases of these elements, in the same method. Most of those were relaxed by a learned potential and then loosely by DFT, which in a few left the potential's cell as it was.", "The states at the Fermi level are averaged over about 0.1 eV.", "A label such as Mg1 counts that element's sites, in the structure's order.", "The formation energy is relative to fcc Sr (ferromagnetic in r²SCAN, unlike the real metal; the moments lower that metal by about 8 meV per Sr atom), fcc Ca and hcp Mg.", "Our list of phases has no other structure of this formula, so none was compared."], "structure": {"cell": {"a": 4.117, "c": 12.418}, "sites": [["Sr", "2g", 0, 0, 0.3266], ["Ca", "1a", 0, 0, 0], ["Mg", "1d", 0.5, 0.5, 0.5], ["Mg", "2h", 0.5, 0.5, 0.1484]], "relaxed_in": "r²SCAN", "before_relaxation": {"source": "a calculated one from the Alexandria database", "space_group": "P4/mmm", "cell": {"a": 4.132, "c": 12.188}, "sites": [["Sr", "2g", 0, 0, 0.3257], ["Ca", "1a", 0, 0, 0], ["Mg", "1d", 0.5, 0.5, 0.5], ["Mg", "2h", 0.5, 0.5, 0.1488]]}}, "values": {"formation_energy_eV_per_atom": -0.055, "energy_above_hull_meV_per_atom": 38, "cohesive_energy_eV_per_atom": 1.86, "band_gap_eV": 0.0, "states_at_fermi_level_per_eV_per_atom": 0.87, "unenhanced_sommerfeld_coefficient_mJ_per_K2_per_mol_of_atoms": 2.05, "density_g_per_cm3": 2.27, "volume_Å3_per_atom": 35.07, "magnetic_order": "none", "dimensions_of_bonding": 3, "is_polar": false, "nearest_neighbours_Å": {"Ca–Mg": 3.45, "Sr–Mg": 3.62}, "neighbours": {"Sr": "8 Mg (4 at 3.62 and 4 at 3.66 Å), 1 Ca at 4.06 Å and 4 Sr at 4.12 Å", "Ca": "8 Mg at 3.45 Å and 2 Sr at 4.06 Å", "Mg1": "8 Sr at 3.62 Å", "Mg2": "4 Ca at 3.45 Å, 4 Sr at 3.66 Å and 1 Mg at 3.69 Å"}, "lowest_mixture_of_other_formulas": [{"formula": "CaMg2", "space_group": "P6_3/mmc", "share_of_atoms": 0.5, "formation_energy_eV_per_atom": -0.131, "structure_is_from": "the Materials Project"}, {"formula": "SrMg2", "space_group": "P6_3/mmc", "share_of_atoms": 0.25, "formation_energy_eV_per_atom": -0.111, "structure_is_from": "the Materials Project"}, {"formula": "Sr", "share_of_atoms": 0.25}], "energy_above_that_mixture_meV_per_atom": 38}, "notes_on_the_results": {"notes": ["The relaxed crystal is itself among the listed phases, one from Alexandria.", "No lower state came from starting with parallel or opposed spins."]}, "run_times": {"relaxation_and_ground_state": ["The learned potential PET-MAD, first guess at the structure, which DFT may not use (6 atoms): 15 s on 4 vCPUs (AMD EPYC).", "r²SCAN single point, 10 runs: from 7 s (6 atoms, 50 k-points, spin-polarised) to 29 s (12 atoms, 72 k-points, spin-polarised, light settings) on 4 vCPUs (AMD EPYC), summing to 2.7 min.", "r²SCAN relaxation (6 atoms, 243 k-points, 5 steps): 14 s on 4 vCPUs (AMD EPYC).", "r²SCAN relaxation (6 atoms, 432 k-points, 5 steps): 13 s on 16 vCPUs (AMD EPYC).", "r²SCAN single point with band energies (6 atoms, 196 k-points, bands at 121 k-points): 13 s on 4 vCPUs (AMD EPYC).", "Together these used 17 vCPU-minutes."]}}